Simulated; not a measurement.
{"material": "amorphous SiO₂/largely crystalline HfO₂ with an oxide layer of 50% Tb and 50% Ti", "family": "dipole layers between amorphous silica and largely crystalline hafnia", "design": {"dopant": "Tb", "codopant": "Ti", "share": 50}, "added_cations_1e14_per_cm2": {"Tb": 3.63, "Ti": 3.63}, "method": "Learned potentials made this structure. NEP89 quenched the two films, and PET-MAD relaxed them, and then, with every mass set to 25 u, melted the middle of the stack at 5000 K, held it at 3200 K for 4.5 ps, cooled it to 1400 K in 9 ps and then to 100 K, and relaxed it. r²SCAN in our DFT code at 500 eV (PAW, Γ point, dipole correction) then relaxed it for up to 12 steps, towards 0.12 eV/Å. Atoms tagged 0 stayed where the potentials put them, and those tagged 2 moved as one body. The undoped stacks' and crystalline oxides' values were calculated beforehand in our DFT code, with the same PAW files. A threshold shift is the vacuum step of a blank, which is the same stack with a layer of HfO₂, less this stack's. The learned potential is poor for open 4f shells, so it melted Y in place of Tb, and only the DFT relaxation tells the two apart. There Tb is trivalent, with its 4f electrons held in the core, so their levels are left out of the gap.", "check_against_measurements": "This method missed its check: for six elements, differences between mean shifts were 0.32 V off, where 0.25 was allowed and predicting no change gives 0.44. That supports a large change's direction, and not its size. The other quantities are unchecked. No measured shift was compared for Tb. Measured with Ti alone, in other stacks: about +0.25 V for 1 nm of its oxide (Maeng et al., Applied Physics Letters 96, 082905, 2010).", "limits": "There is no silicon channel, gate metal or fixed charge, and the layer was put at the interface by hand. The potentials have no explicit long-range electrostatics. PET-MAD's energies favour large dipoles more than r²SCAN's do, so it probably exaggerates differences between layers. The slab's free faces can set its gap. The melt's height is fixed by an assumed volume for each oxide, which the added thickness mostly repeats.", "note": "This is one small glass. Its step scatters from glass to glass by 0.6 to 1.2 V, depending on the layer, so only the mean of many is a prediction. A state's shares are as our DFT code divides it among the atoms, and another division would give other shares.", "caution": "Some of these results are doubtful; see the notes after them.", "zero_of_the_shifts": "The blank only adds HfO₂ to HfO₂, which should shift nothing, yet its vacuum step lies 0.26 ± 0.05 V from that of the stack with no layer, for an unknown cause. So the zero of these shifts is unsure by about that much, and those from the blank were mostly more negative than the measured ones. This layer's mean shift is negative from the blank and positive from the stack with no layer, so the calculation doesn't show which way it moves a threshold.", "threshold_shift_of_all_cells_V": {"mean": -0.234, "standard_error": 0.068, "cells": 128, "mean_from_the_stack_with_no_layer": 0.031}, "r2SCAN": {"vacuum_step_hafnia_less_silica_eV": -2.015, "slab_gap_eV": 3.649, "highest_filled_state_shares": {"O": 0.96, "Si": 0.02, "Hf": 0.0, "Ti": 0.01, "Tb": 0.01}, "lowest_empty_state_shares": {"O": 0.21, "Si": 0.01, "Hf": 0.03, "Ti": 0.74, "Tb": 0.01}, "threshold_shift_V": 0.999, "largest_force_left_eV_per_angstrom": 0.077, "dopants": {"Tb": {"effective_coordination_number": 4.75, "oxygen_bond_angstrom": 2.246, "share_of_its_oxygens_on_Si": 0.39, "share_of_its_oxygens_on_Hf": 0.56}, "Ti": {"effective_coordination_number": 4.22, "oxygen_bond_angstrom": 1.86, "share_of_its_oxygens_on_Si": 0.44, "share_of_its_oxygens_on_Hf": 0.38}}, "Si_O_Si_bridges": 41, "oxygens_on_one_Si": 14, "O_O_bonds": 0}, "structure_from_the_learned_potentials": {"cell_angstrom": [10.5, 10.5, 29.0], "elements": "O Si O O O Si Si Si Si O O Si O O O O Si O O O O O O Si O Si O O O O O Si O O O O Si O O Si O O Si O Si Si O O O Si Si Si Si O Si Si O Si O O O Si Si O O O O O O O O O O Hf O O O Hf Hf Hf O O O Hf O O O O Hf Hf Hf Hf O Hf Hf O O O O O Hf Hf O O O Hf Hf Hf O O O O O O O Hf O O O O O O O Hf O O Hf Hf Hf O O Hf O O O O Hf O O O O O O Hf O O O Ti O Ti Tb O O O O Tb O Tb O O O Tb O O Ti Ti", "tags": "1001110111111100000110001101011101111010101110000101000111010000011100012222111221212111111121221122212122212222111211122112121221112211221122121111111111111111111111", "positions_angstrom": [[2.987, 3.163, 15.7], [4.524, 10.298, 5.743], [1.972, 4.996, 6.289], [3.355, 0.038, 9.753], [4.558, 3.433, 10.284], [6.872, 9.794, 13.234], [3.104, 3.962, 6.859], [1.739, 7.973, 11.786], [5.824, 7.261, 9.921], [0.91, 8.115, 10.392], [9.32, 5.571, 15.982], [0.442, 10.266, 12.897], [5.394, 7.851, 16.372], [7.638, 4.696, 10.897], [4.598, 0.019, 7.381], [3.506, 0.895, 5.08], [0.924, 6.164, 6.754], [7.426, 4.479, 6.136], [9.435, 8.549, 8.453], [2.199, 6.5, 12.228], [6.984, 10.449, 11.743], [1.912, 10.171, 6.684], [0.801, 6.593, 8.323], [9.848, 1.529, 6.087], [0.812, 8.665, 12.941], [0.064, 5.79, 16.979], [3.828, 8.836, 5.519], [8.563, 3.827, 13.292], [4.62, 3.964, 6.192], [3.416, 4.141, 12.727], [4.694, 6.112, 9.735], [10.377, 7.475, 9.307], [3.237, 8.404, 8.037], [6.174, 3.164, 12.507], [7.295, 7.192, 18.07], [1.661, 1.044, 16.782], [3.046, 0.028, 11.37], [7.57, 10.186, 7.336], [3.317, 6.016, 14.595], [2.565, 8.672, 6.563], [9.532, 0.096, 12.2], [9.697, 3.078, 6.494], [7.687, 3.503, 12.007], [6.17, 7.218, 11.498], [6.514, 7.447, 13.046], [2.15, 1.126, 5.963], [9.974, 0.565, 7.4], [9.91, 5.659, 6.37], [6.497, 2.114, 6.723], [4.694, 4.599, 9.186], [7.138, 0.727, 6.153], [8.372, 0.615, 11.203], [8.919, 4.444, 6.842], [8.658, 4.427, 8.46], [4.135, 9.626, 8.666], [8.187, 5.505, 9.616], [5.343, 8.736, 9.394], [2.446, 5.304, 13.335], [6.092, 4.233, 8.338], [1.556, 0.461, 11.899], [2.488, 2.455, 6.858], [8.942, 10.105, 8.218], [6.124, 3.7, 6.795], [1.508, 7.546, 6.08], [8.492, 1.073, 5.308], [7.121, 6.662, 9.134], [8.676, 0.182, 9.689], [9.446, 6.418, 10.091], [3.309, 4.565, 8.324], [6.03, 0.002, 5.207], [0.724, 1.404, 5.23], [4.051, 1.098, 12.035], [3.608, 2.803, 22.102], [5.358, 3.92, 22.384], [0.111, 5.33, 21.902], [5.351, 5.291, 23.853], [1.765, 6.773, 19.868], [7.022, 0.489, 19.858], [7.174, 5.74, 19.762], [7.111, 1.337, 23.493], [7.109, 0.08, 21.911], [7.105, 1.96, 18.335], [1.857, 0.041, 23.865], [5.388, 3.108, 18.232], [7.105, 8.054, 22.094], [5.37, 9.495, 20.236], [3.58, 1.909, 18.272], [7.007, 9.775, 18.179], [1.981, 8.35, 18.474], [3.684, 0.382, 19.82], [0.016, 5.758, 19.914], [1.861, 2.917, 18.696], [3.596, 5.331, 21.902], [8.819, 3.042, 18.492], [8.862, 3.919, 22.386], [8.855, 5.294, 23.854], [1.992, 9.433, 20.248], [5.29, 4.277, 20.065], [8.863, 0.041, 23.863], [5.358, 0.042, 23.866], [5.356, 9.172, 22.394], [3.609, 5.684, 19.743], [3.605, 0.079, 21.91], [3.704, 0.05, 15.124], [0.11, 2.804, 22.104], [3.602, 6.582, 23.487], [1.859, 3.921, 22.39], [0.087, 0.5, 19.882], [0.11, 0.082, 21.906], [0.104, 8.056, 22.097], [5.362, 2.484, 23.913], [1.851, 7.734, 23.917], [8.867, 4.289, 20.247], [8.887, 6.883, 19.979], [5.329, 1.579, 19.981], [3.61, 1.334, 23.493], [7.233, 4.503, 18.159], [0.301, 9.667, 18.384], [8.848, 9.531, 20.145], [1.861, 2.484, 23.92], [5.356, 7.732, 23.915], [1.756, 8.756, 16.347], [7.822, 8.431, 13.223], [7.103, 6.584, 23.482], [8.887, 2.568, 16.455], [7.101, 5.33, 21.898], [5.359, 8.27, 18.375], [8.856, 9.172, 22.39], [0.11, 1.333, 23.494], [10.448, 4.6, 18.18], [3.275, 4.412, 18.183], [8.842, 8.596, 18.338], [7.112, 2.805, 22.099], [8.852, 7.734, 23.914], [5.142, 4.666, 16.603], [1.791, 4.213, 20.258], [1.854, 9.172, 22.39], [3.604, 8.055, 22.103], [3.595, 7.089, 18.2], [1.92, 1.486, 20.13], [1.855, 5.292, 23.864], [8.86, 2.484, 23.92], [8.797, 1.544, 20.052], [0.104, 6.586, 23.487], [8.285, 2.212, 11.22], [7.064, 0.364, 14.356], [5.348, 1.826, 16.542], [4.492, 2.905, 11.987], [0.086, 2.054, 18.523], [3.325, 4.829, 16.171], [9.95, 3.717, 14.774], [6.453, 6.246, 14.058], [3.098, 8.916, 11.753], [1.088, 4.638, 13.811], [10.468, 7.141, 17.92], [6.834, 5.988, 16.158], [5.496, 8.786, 13.458], [3.818, 8.4, 15.037], [9.173, 9.745, 16.605], [3.7, 9.623, 18.209], [1.539, 5.553, 16.456], [7.473, 0.82, 16.34], [0.415, 0.25, 14.444], [5.42, 6.799, 19.849], [0.596, 10.178, 16.243], [3.552, 1.383, 16.222]]}, "structure_after_r2SCAN": {"cell_angstrom": [10.5, 10.5, 29.0], "elements": "O Si O O O Si Si Si Si O O Si O O O O Si O O O O O O Si O Si O O O O O Si O O O O Si O O Si O O Si O Si Si O O O Si Si Si Si O Si Si O Si O O O Si Si O O O O O O O O O O Hf O O O Hf Hf Hf O O O Hf O O O O Hf Hf Hf Hf O Hf Hf O O O O O Hf Hf O O O Hf Hf Hf O O O O O O O Hf O O O O O O O Hf O O Hf Hf Hf O O Hf O O O O Hf O O O O O O Hf O O O Ti O Ti Tb O O O O Tb O Tb O O O Tb O O Ti Ti", "tags": "1001110111111100000110001101011101111010101110000101000111010000011100012222111221212111111121221122212122212222111211122112121221112211221122121111111111111111111111", "positions_angstrom": [[3.053, 3.602, 15.672], [4.524, 10.298, 5.743], [1.972, 4.996, 6.289], [3.363, 0.087, 9.718], [4.574, 3.465, 10.278], [6.823, 10.033, 13.174], [3.104, 3.962, 6.859], [1.677, 8.175, 11.747], [5.865, 7.301, 9.864], [0.902, 8.234, 10.326], [9.372, 6.089, 15.883], [0.379, 10.498, 12.764], [5.442, 8.349, 16.276], [7.526, 4.835, 10.841], [4.598, 0.019, 7.381], [3.506, 0.895, 5.08], [0.924, 6.164, 6.754], [7.426, 4.479, 6.136], [9.435, 8.549, 8.453], [2.175, 6.71, 12.14], [6.902, 10.678, 11.683], [1.912, 10.171, 6.684], [0.801, 6.593, 8.323], [9.848, 1.529, 6.087], [0.682, 8.881, 12.836], [0.133, 6.33, 16.862], [3.828, 8.836, 5.519], [8.616, 3.935, 13.122], [4.62, 3.964, 6.192], [3.495, 4.409, 12.656], [4.743, 6.135, 9.734], [10.386, 7.499, 9.292], [3.237, 8.404, 8.037], [6.179, 3.256, 12.52], [7.339, 7.775, 18.001], [1.69, 1.442, 16.619], [2.985, 0.196, 11.305], [7.57, 10.186, 7.336], [3.398, 6.363, 14.46], [2.565, 8.672, 6.563], [9.425, 0.377, 12.209], [9.697, 3.078, 6.494], [7.646, 3.618, 11.905], [6.272, 7.362, 11.422], [6.552, 7.671, 12.961], [2.15, 1.126, 5.963], [9.974, 0.565, 7.4], [9.91, 5.659, 6.37], [6.497, 2.114, 6.723], [4.703, 4.626, 9.17], [7.138, 0.727, 6.153], [8.303, 0.785, 11.117], [8.919, 4.444, 6.842], [8.658, 4.427, 8.46], [4.135, 9.626, 8.666], [8.183, 5.559, 9.563], [5.352, 8.768, 9.37], [2.528, 5.571, 13.254], [6.092, 4.233, 8.338], [1.446, 0.624, 11.68], [2.488, 2.455, 6.858], [8.942, 10.105, 8.218], [6.124, 3.7, 6.795], [1.508, 7.546, 6.08], [8.492, 1.073, 5.308], [7.142, 6.718, 9.034], [8.68, 0.196, 9.682], [9.453, 6.441, 10.08], [3.309, 4.565, 8.324], [6.03, 0.002, 5.207], [0.724, 1.404, 5.23], [3.939, 1.268, 12.03], [3.669, 3.492, 22.005], [5.419, 4.609, 22.287], [0.172, 6.019, 21.805], [5.412, 5.98, 23.756], [1.816, 7.416, 19.769], [7.084, 1.096, 19.747], [7.233, 6.342, 19.66], [7.172, 2.026, 23.396], [7.17, 0.769, 21.814], [7.168, 2.54, 18.234], [1.918, 0.73, 23.768], [5.43, 3.647, 18.138], [7.167, 8.743, 21.997], [5.426, 10.137, 20.134], [3.57, 2.504, 18.193], [7.07, 10.357, 18.074], [2.052, 8.955, 18.377], [3.726, 1.01, 19.717], [0.074, 6.382, 19.8], [1.895, 3.565, 18.657], [3.658, 6.02, 21.805], [8.884, 3.613, 18.388], [8.923, 4.608, 22.29], [8.916, 5.982, 23.757], [2.057, 10.095, 20.14], [5.358, 4.912, 19.972], [8.925, 0.73, 23.766], [5.42, 0.73, 23.77], [5.417, 9.86, 22.297], [3.678, 6.308, 19.646], [3.666, 0.768, 21.813], [3.79, 0.491, 15.049], [0.172, 3.493, 22.007], [3.663, 7.271, 23.39], [1.92, 4.61, 22.293], [0.163, 1.101, 19.759], [0.171, 0.77, 21.809], [0.166, 8.744, 22.0], [5.423, 3.173, 23.816], [1.912, 8.423, 23.82], [8.935, 4.919, 20.144], [8.952, 7.514, 19.884], [5.38, 2.204, 19.86], [3.671, 2.023, 23.396], [7.304, 5.081, 18.067], [0.338, 10.203, 18.301], [8.89, 10.162, 20.053], [1.922, 3.172, 23.823], [5.417, 8.42, 23.818], [1.809, 9.19, 16.265], [7.818, 8.703, 13.17], [7.164, 7.273, 23.386], [8.915, 3.088, 16.366], [7.162, 6.019, 21.801], [5.427, 8.865, 18.267], [8.918, 9.861, 22.293], [0.172, 2.022, 23.397], [10.532, 5.161, 18.085], [3.326, 5.017, 18.108], [8.898, 9.166, 18.262], [7.174, 3.494, 22.002], [8.913, 8.423, 23.817], [5.199, 5.134, 16.53], [1.844, 4.878, 20.183], [1.915, 9.861, 22.293], [3.665, 8.744, 22.006], [3.664, 7.702, 18.123], [1.96, 2.139, 20.075], [1.916, 5.981, 23.767], [8.921, 3.173, 23.823], [8.876, 2.161, 19.94], [0.165, 7.275, 23.39], [8.191, 2.376, 11.014], [6.945, 0.581, 14.328], [5.373, 2.279, 16.517], [4.483, 3.048, 11.997], [0.175, 2.622, 18.375], [3.378, 5.279, 16.079], [9.92, 4.201, 14.672], [6.526, 6.486, 13.992], [3.031, 9.123, 11.818], [1.19, 4.914, 13.785], [10.5, 7.677, 17.803], [6.892, 6.498, 16.114], [5.482, 8.982, 13.331], [3.818, 8.816, 14.934], [9.216, 10.244, 16.493], [3.762, 10.254, 18.082], [1.611, 6.092, 16.346], [7.498, 1.328, 16.219], [0.501, 0.539, 14.285], [5.486, 7.427, 19.759], [0.626, 10.603, 16.094], [3.578, 1.792, 16.186]]}, "notes_on_the_results": {"known_limit": "Where our DFT code holds a lanthanide's 4f shell in the core, it uses pslibrary's PAW files with an added f projector. That projector was set by agreement with VASP, so a repeat in VASP isn't wholly independent. "}, "run_times": ["melt and quench of 2 cells with the learned potential PET-MAD, 64 runs (166 atoms): 2,041 to 7,983 s each on 4 vCPUs (AMD EPYC, Intel Xeon).", "r²SCAN relaxation in our DFT code, 128 runs (166 atoms): 125 to 1,268 s each on 16 vCPUs (AMD EPYC, Intel Xeon).", "HSE06 single point in our DFT code, 4 runs (166 atoms): 578 to 921 s each on 16 vCPUs (AMD EPYC, Intel Xeon)."]}